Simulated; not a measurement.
{"material": "amorphous C₄₃H₃₂Si₁₅B₁₀ at 2.327 g/cm³", "nominal_atomic_percent": {"B": 10.0, "C": 43.0, "H": 32.0, "Si": 15.0}, "how_its_cells_were_made": "Learned potentials (NEPs) cooled 6 melts of about 129 atoms (starting temperature 3900 to 4000 K) at 8.5 to 140 K/ps, at the stated density. Of several coolings of each, the amorphous one of lowest energy was annealed by the learned potential PET-MAD. The amorphous ones were 6 from the NEP fitted to PBEsol. VASP, in r²SCAN+rVV10 without spin, then relaxed each glass's atoms at 0 K. Springs hindered gas molecules from forming while it was hot. The density is an input. So fast a quench leaves far more dangling bonds than a real film has, and the composition may really crystallise or unmix.", "cell": "Number 3 of 6. One cell's values scatter about the glass's.", "atoms_in_the_cell": {"B": 13, "C": 56, "H": 41, "Si": 20}, "structure": {"method": "A learned potential's quench, last relaxed in r²SCAN+rVV10 by our DFT code.", "cubic_cell_side_angstrom": 10.035, "positions_angstrom": {"B": [[1.78, 3.94, 5.42], [3.8, 5.63, 8.9], [8.02, 1.95, 0.56], [3.48, 4.68, 7.07], [9.61, 1.01, 8.32], [0.09, 2.07, 5.95], [4.75, 2.48, 6.44], [2.61, 2.23, 0.78], [4.01, 5.33, 4.46], [0.14, 6.38, 6.04], [1.13, 5.8, 9.44], [4.84, 7.16, 3.18], [9.91, 4.86, 5.28]], "C": [[8.47, 5.17, 4.8], [6.32, 6.64, 3.43], [4.74, 7.83, 1.72], [2.9, 9.48, 4.36], [7.44, 0.88, 1.51], [8.34, 1.13, 9.19], [8.69, 6.96, 2.59], [4.89, 4.05, 6.73], [9.76, 9.4, 1.18], [7.22, 3.81, 8.11], [3.65, 8.76, 1.19], [5.08, 0.5, 2.82], [6.4, 5.12, 3.27], [2.64, 1.95, 9.25], [6.1, 1.62, 6.52], [2.03, 4.09, 6.98], [0.36, 3.38, 5.1], [8.18, 6.66, 5.05], [6.72, 6.96, 4.9], [3.17, 4.94, 1.26], [3.59, 3.47, 1.06], [7.9, 4.19, 5.81], [1.29, 7.33, 5.89], [0.21, 2.12, 7.48], [3.97, 8.75, 7.13], [7.27, 8.11, 9.64], [8.02, 4.76, 3.46], [7.19, 7.27, 2.34], [3.48, 6.16, 7.51], [5.42, 4.49, 4.21], [5.05, 4.73, 9.06], [0.67, 4.0, 2.14], [2.04, 1.98, 3.29], [2.25, 1.25, 1.95], [8.89, 7.5, 4.01], [8.31, 4.5, 7.23], [6.47, 6.02, 7.36], [5.19, 4.98, 5.55], [8.02, 6.02, 7.46], [5.89, 6.27, 5.99], [4.82, 3.0, 1.86], [2.72, 5.73, 10.01], [8.68, 5.53, 2.42], [2.54, 4.77, 4.38], [3.91, 6.97, 4.37], [1.53, 7.09, 2.66], [0.19, 7.05, 9.82], [7.81, 3.41, 0.96], [3.35, 1.65, 6.21], [5.88, 5.3, 0.22], [0.33, 4.39, 9.54], [5.9, 4.6, 7.8], [0.29, 0.68, 5.32], [5.98, 0.23, 5.88], [8.73, 6.9, 6.45], [5.46, 1.59, 9.47]], "H": [[4.07, 5.47, 1.58], [8.49, 8.53, 4.06], [4.58, 2.88, 2.91], [2.9, 0.89, 9.08], [8.09, 3.68, 3.32], [3.01, 8.63, 7.62], [2.4, 7.35, 2.06], [7.17, 8.37, 2.43], [4.96, 0.75, 8.99], [6.54, 0.2, 4.95], [1.11, 8.26, 6.44], [5.71, 9.73, 3.19], [0.1, 9.94, 8.26], [7.69, 0.85, 2.57], [6.81, 2.19, 5.92], [8.69, 7.96, 6.72], [2.85, 6.79, 0.21], [1.32, 3.41, 1.47], [5.15, 1.28, 3.58], [8.23, 3.19, 5.51], [6.79, 8.43, 8.7], [1.04, 3.59, 9.76], [9.73, 0.05, 2.03], [9.94, 7.59, 4.22], [4.74, 8.88, 7.9], [6.61, 8.05, 5.01], [9.32, 1.86, 3.04], [5.34, 3.41, 4.19], [0.5, 9.74, 0.49], [2.72, 2.81, 3.37], [0.54, 7.97, 9.32], [6.05, 6.75, 8.06], [6.39, 9.46, 6.5], [6.84, 4.16, 5.75], [0.18, 9.89, 6.02], [1.37, 0.68, 1.68], [4.08, 9.4, 0.4], [9.9, 0.4, 4.36], [5.47, 8.59, 2.02], [2.76, 8.34, 0.72], [2.04, 5.62, 4.89]], "Si": [[0.08, 7.64, 1.57], [8.5, 6.71, 9.22], [8.11, 9.68, 0.3], [4.1, 9.97, 5.82], [1.94, 5.22, 2.65], [6.18, 4.21, 1.67], [1.69, 6.05, 7.45], [6.88, 1.95, 8.28], [0.02, 3.91, 7.83], [6.15, 7.08, 0.75], [3.37, 9.95, 2.59], [2.1, 1.0, 4.83], [4.25, 3.0, 9.45], [0.39, 2.77, 3.39], [4.3, 7.14, 6.21], [2.27, 7.74, 4.3], [7.51, 4.67, 9.69], [5.68, 1.4, 1.33], [9.35, 4.42, 1.07], [2.11, 2.31, 7.53]]}}, "density": {"method": "It's an input.", "g_per_cm3": 2.33}, "pressure": {"method": "The static pressure at that density, in r²SCAN+rVV10 by our DFT code.", "known_error": "It was within 1.5 GPa of VASP's in 19 films. It depends on the quench, and isn't a prediction of a deposited film's stress.", "gpa": 9.8}, "thermal_conductivity": {"method": "Calculated by the harmonic theory of Allen and Feldman, in r²SCAN+rVV10 without spin, by our plane-wave PAW DFT code. That relaxed the cell's atoms again at its volume, to 0.003 eV/Å, and found its force constants by perturbation theory, at 500 eV and the k-point (¼, ¼, ¼). They were interpolated to 4×4×4 wavevectors, with the long-ranged forces of the Born charges. A mode's diffusivity sums its couplings to the others by the heat flux, and we gave that sum's delta function a Gaussian's standard deviation of 2.1 meV, which is four spacings of the lower half of the modes. The modes have Bose–Einstein statistics, and the structure is frozen at every temperature. Anharmonicity, the long free paths of sound waves, any electrons' heat and a film's interfaces are left out.", "known_error": "It failed its check, and can read far too low. For 17 films of silicon nitride, silicon and carbon at room temperature, it gave a median 0.7 of the measured value, and 0.4 to 1.0 for eight in ten. It told them apart no better than one constant does. Hydrogenated silicon came out at a third of the measured value, and a bulk diamond-like carbon at under a tenth. Three carbon films read 0.8 to 1.5 at room temperature, and 0.4 to 0.9 at 100 K.", "cautions": ["Some of these results are doubtful; see the notes after them."], "at_300_k_w_per_m_k": 1.0, "along_x_y_and_z_at_300_k_w_per_m_k": [1.04, 0.82, 1.14], "by_temperature_w_per_m_k": {"100 K": 0.381, "150 K": 0.599, "200 K": 0.769, "250 K": 0.9, "300 K": 1.0, "400 K": 1.14, "500 K": 1.22, "600 K": 1.28}, "notes_on_the_results": {"cautions": ["In this cell, halving or doubling the Gaussian changes the value at 100 K by 20%."]}}, "dielectric_response": {"method": "Perturbation theory in r²SCAN+rVV10 by our DFT code, on a shifted 2×2×2 mesh, with the ions' part from the harmonic modes at Γ. One soft mode can dominate that part in a cell.", "known_error": "These weren't checked against measurements, and defect levels in a quenched cell's gap can inflate them. In 16 cells the electronic constant was a median 7% above that of a method in VASP, and the static one 11%.", "electronic_dielectric_constant": 6.44, "static_dielectric_constant": 8.89, "mean_born_charges_e": {"B": 1.36, "C": -1.18, "H": -0.01, "Si": 2.44}}, "run_times": ["r²SCAN+rVV10 relaxation, perturbation theory with a field and Allen–Feldman sums in our DFT code (130 atoms): 723 s on 16 vCPUs (AMD EPYC)."]}